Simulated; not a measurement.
{"formula": "NbO2", "space_group": "I4_1/a", "property": "Seebeck coefficient against doping and temperature", "of": {"carriers": "electrons"}, "method": {"name": "Boltzmann equation at a constant relaxation time, on r²SCAN's bands with spin–orbit coupling", "program": "The DFT code and BoltzTraP2 26.3.1", "known_error": "In our tests on 18 doped crystals with gaps under 1 eV in r²SCAN, it missed 76 measured coefficients by 24 μV/K in the median, and nine in ten by under 100."}, "notes": ["BoltzTraP2 interpolated the bands from 76 k-points that symmetry leaves distinct, and misses further points near the edges by about 4 meV.", "Each mass is that of one parabolic band with as many electrons and the same conductivity or Seebeck coefficient. Those are of the electrons alone, and count the undoped crystal's own among them.", "The values without an axis are for grains of all orientations side by side.", "While one sign of carrier conducts, the coefficient depends on how the relaxation time changes with energy, and not on its length. The second set of values has scattering in proportion to the density of states, which in doped crystals missed measurements by more, nearly always falling short, and sometimes had the wrong sign.", "Doping only moves the Fermi level in the static crystal's bands, which is crude at 10²¹ per cm³. Phonon drag and polarons are left out, and whether the crystal can be so doped or so heated isn't calculated."], "caution": "Some of these results are doubtful; see the notes after them.", "structure": {"origin_choice": 2, "cell": {"a": 13.728, "c": 5.99}, "sites": [["Nb", "16f", 0.1139, 0.1244, 0.4736], ["Nb", "16f", 0.1251, 0.3845, 0.2206], ["O", "16f", 0.0127, 0.3742, 0.9897], ["O", "16f", 0.0259, 0.3757, 0.5032], ["O", "16f", 0.1251, 0.0129, 0.2572], ["O", "16f", 0.125, 0.0238, 0.7486]], "relaxed_in": "r²SCAN", "starting_structure": "a measured one from the Crystallography Open Database"}, "values": {"net_doping_per_cm3": [1e+18, 1e+19, 1e+20, 1e+21], "seebeck_coefficient_microvolt_per_K": {"300 K": [-717, -518, -322, -140], "600 K": [-469, -579, -394, -199], "900 K": [-219, -278, -394, -228]}, "seebeck_coefficient_with_scattering_by_density_of_states_microvolt_per_K": {"300 K": [-649, -451, -258, -89], "600 K": [-517, -539, -351, -166], "900 K": [-292, -333, -380, -210]}, "seebeck_coefficient_by_axis_microvolt_per_K": {"a": {"300 K": [-713, -515, -318, -134], "600 K": [-551, -578, -390, -195], "900 K": [-274, -324, -400, -228]}, "c": {"300 K": [-731, -532, -337, -161], "600 K": [-275, -580, -408, -211], "900 K": [-101, -174, -380, -227]}}, "conductivity_over_relaxation_time_1e18_per_ohm_m_s": {"300 K": [0.009, 0.09, 0.9, 8.5], "600 K": [0.018, 0.077, 0.75, 7.1], "900 K": [0.23, 0.25, 0.68, 6.0]}, "conductivity_over_relaxation_time_by_axis_1e18_per_ohm_m_s": {"a": {"300 K": [0.011, 0.11, 1.1, 9.8], "600 K": [0.019, 0.087, 0.84, 7.9], "900 K": [0.24, 0.26, 0.75, 6.6]}, "c": {"300 K": [0.0059, 0.059, 0.59, 6.0], "600 K": [0.016, 0.059, 0.56, 5.6], "900 K": [0.22, 0.23, 0.54, 4.8]}}, "undoped_seebeck_coefficient_microvolt_per_K": {"600 K": -313, "900 K": -212}, "undoped_seebeck_coefficient_with_scattering_by_density_of_states_microvolt_per_K": {"600 K": -413, "900 K": -286}, "undoped_seebeck_coefficient_by_axis_microvolt_per_K": {"a": {"600 K": -442, "900 K": -268}, "c": {"600 K": -57, "900 K": -92}}, "undoped_conductivity_over_relaxation_time_1e18_per_ohm_m_s": {"600 K": 0.015, "900 K": 0.23}, "undoped_conductivity_over_relaxation_time_by_axis_1e18_per_ohm_m_s": {"a": {"600 K": 0.015, "900 K": 0.23}, "c": {"600 K": 0.015, "900 K": 0.22}}, "undoped_carriers_of_each_sign_per_cm3": {"600 K": 1.4e+18, "900 K": 2.6e+19}, "fermi_level_above_the_conduction_band_bottom_eV": {"300 K": [-0.15, -0.09, -0.03, 0.05], "600 K": [-0.32, -0.24, -0.12, 0.02], "900 K": [-0.33, -0.32, -0.22, -0.04]}, "conductivity_mass_in_electron_masses": {"300 K": [3.1, 3.1, 3.1, 3.3], "600 K": [3.7, 3.7, 3.8, 4.0], "900 K": [4.5, 4.5, 4.5, 4.7]}, "seebeck_mass_in_electron_masses": {"300 K": [5.6, 5.6, 5.6, 5.6], "600 K": [5.0, 5.0, 5.0, 4.8], "900 K": [4.3, 4.3, 4.3, 4.1]}, "highest_power_factor_over_relaxation_time_1e10_W_per_m_K2_s": {"300 K": 17, "600 K": 28, "900 K": 31}, "doping_at_that_power_factor_per_cm3": {"300 K": 9e+20, "600 K": 1e+21, "900 K": 1e+21}, "seebeck_coefficient_at_that_power_factor_microvolt_per_K": {"300 K": -151, "600 K": -199, "900 K": -228}, "gap_of_these_bands_eV": 0.7}, "ground_state": {"method": "r²SCAN", "program": "dft", "energy_above_hull_meV_per_atom": 0, "magnetic_order": "none"}, "notes_on_the_results": {"notes": ["The undoped crystal's own electrons and holes change the coefficient by 10 μV/K or more up to 10¹⁹ per cm³ at 600 K and up to 10²⁰ at 900 K, and the second set's often at heavier doping and lower temperature too. Those values hang on the gap, and on giving electrons and holes the same relaxation time. r²SCAN usually makes a gap too narrow. HSE06 gives these bands a gap of 1.49 eV.", "The bands have a gap of 0.70 eV, against a gap of 0.71 eV without spin–orbit coupling.", "Within 0.3 eV of their bottom, the conduction bands have minima at Γ (one valley), at a point near k = (0.18, 0.21, 0) (one valley, 0.06 eV higher), at the zone-boundary point k = (1, 0, 0) (one valley, 0.07 eV higher), at the zone-boundary point k = (1, 0, 0) (one valley, shared by 2 bands, 0.11 eV higher) and further off at other points. Here k is in the reciprocal axes of the conventional cell. Valleys with a barrier of under 15 meV between them count as one.", "The undoped values hang on the gap, and the coefficient above all on the assumption that electrons and holes have the same relaxation time. At 300 K the gap is too wide for the sums to give them.", "The highest power factor is sought among the dopings of 10¹⁷ to 10²¹ per cm³ that give the coefficient the carriers' own sign, and leave the Fermi level within 0.5 eV of the gap. At 600 and 900 K it is still rising at one of those limits.", "The remaining notes are on the crystal's structure and ground state.", "At its size, the gap in r²SCAN is typically 20 to 40% too narrow, by our tests, and can be under half the real one."]}, "run_times": {"this_property": ["r²SCAN+SOC single point with band energies, 3 runs (48 atoms, 45 k-points): from 4.8 min (bands at 15 k-points) to 22 min (bands at 79 k-points) on 16 vCPUs (AMD EPYC), summing to 38 min.", "BoltzTraP2, band interpolation and Boltzmann transport (48 atoms, 22 bands, 76 irreducible k-points): 5 s on 4 vCPUs (Intel Xeon).", "BoltzTraP2, band interpolation and search for valleys (48 atoms, 22 bands, 76 irreducible k-points): 4 s on 4 vCPUs (Intel Xeon).", "Together these used 10 vCPU-hours."]}}